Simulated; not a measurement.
{"material": "amorphous Ti₀.₉Mg₀.₁O₁.₉ on 4H-SiC", "family": "amorphous insulators on GaN and silicon carbide", "design": {"channel": "4H-SiC", "host": "Ti", "guest": "Mg", "share": 0.1, "nitrogen": 0}, "what": "one cell of amorphous Ti₀.₉Mg₀.₁O₁.₉", "formula": "Mg4Ti33O70", "method": "Quenched from the melt with the learned potential PET-MAD, which also gave the vibrations, and relaxed with its cell in r²SCAN (our DFT code). The gap with vibrations is from one snapshot, so its difference from the gap at rest is noisy. A gap is at Γ. It passes over one filled level for every 20 anions, and up to as many empty ones that are spread over fewer than ten atoms. The number of empty levels that are passed over is 2 in r²SCAN, 2 in HSE06, and in dielectric-dependent PBE0 2 at rest and 1 in the snapshot. So those four gaps may not all end on the same level. With 1 empty level passed over in each, and the same filled ones, the gaps would be 3.32, 4.52, 5.12 and 5.16 eV. Our DFT code is version 0.2.0, and VASP is version 6.6.1, in our patched build r10. PET-MAD gives forces in two ways, as the gradient of its energy and by a quicker direct prediction, which needn't agree with it. This cell was quenched with the gradient, and the glasses in the method's own check against measurements with the direct forces. The optical permittivity is from r²SCAN in VASP.", "check_against_measurements": {"summary": "Barriers for holes were compared with 18 photoemission values from three groups, mostly of simple oxides on GaN. A change of insulator within one group's values was 0.63 eV off, against 1.03 eV for predicting no change, but among the metal oxides alone it was hardly better than predicting no change. Barriers for electrons failed the same check (1.6 eV off, no better than no change), and oxynitrides, the interface's own dipole and the other properties are unchecked.", "properties": {"barrier for holes": {"bar": "missed, with an error in a change of 0.63 eV, where 0.5 was allowed and predicting no change gives 1.03", "least_change_taken_as_resolved": "0.65 eV"}}, "failed": {"barrier for electrons": "an error in a change of 1.63 eV, against a bar of 0.50 and 1.60 for predicting no change"}}, "known_limit": "Against 12 measured cases on GaN and SiC, ten of this method's conduction edges were within about 0.8 eV, as often high as low. MgO's was about 3 eV too low, and that of an oxide of Al and Ti 1.5 eV too high. So a change in the barrier for electrons between insulators was no better than predicting none.", "caveats": ["By our own rule, a cell is partly crystallised if its cations' strongest Bragg peak is over half a perfect crystal's. Glassy ones have 0.15 to 0.4 of it, and some lie between.", "The hybrid's gaps of these glasses can miss those of real films by about 2 eV either way. Silica's is 9.9 eV against a measured 8.9 (Afanas'ev and Stesmans, 2000), and MgO's barriers on GaN are 2.3 eV for holes and 0.1 for electrons, against a measured 1.2 and 2.8 (Supardan and colleagues, 2019)."], "quench_ps": 13.8, "partly_crystallised": false, "density_g_cm3": 3.301, "optical_permittivity_zz": 4.302, "gap_ev": {"r2scan": 3.451, "hse06": 4.629, "dielectric_dependent_pbe0": 5.229, "dielectric_dependent_pbe0_with_vibrations": 5.164}, "cations": {"Mg": {"anions_around": 5.0, "median_bond_angstrom": 2.04}, "Ti": {"anions_around": 5.394, "median_bond_angstrom": 1.92}}, "largest_force_left_ev_angstrom": 0.039, "structure_from_learned_potential": {"lattice_angstrom": [[11.268, 0.0, 0.0], [0.0, 11.268, 0.0], [0.0, 0.0, 11.268]], "sites_fractional": [["O", 0.4527, 0.0624, 0.3652], ["O", 0.1289, 0.5012, 0.2464], ["O", 0.8676, 0.3214, 0.8683], ["O", 0.0824, 0.6354, 0.7762], ["O", 0.8626, 0.68, 0.6191], ["O", 0.5131, 0.9821, 0.8105], ["Ti", 0.5011, 0.2105, 0.4052], ["Ti", 0.4167, 0.7222, 0.9886], ["Ti", 0.8329, 0.9602, 0.7803], ["O", 0.329, 0.3971, 0.8305], ["Ti", 0.8378, 0.55, 0.5236], ["O", 0.7378, 0.0743, 0.8517], ["O", 0.4477, 0.53, 0.3189], ["Ti", 0.0799, 0.0026, 0.8724], ["Ti", 0.1817, 0.1439, 0.653], ["O", 0.1823, 0.0395, 0.533], ["Ti", 0.0979, 0.5153, 0.8801], ["O", 0.8429, 0.848, 0.4305], ["O", 0.0698, 0.2025, 0.1127], ["O", 0.7189, 0.649, 0.4445], ["Ti", 0.839, 0.4326, 0.9776], ["Ti", 0.3799, 0.6752, 0.2376], ["Ti", 0.5202, 0.09, 0.1717], ["O", 0.0653, 0.2436, 0.594], ["O", 0.6975, 0.3756, 0.0662], ["O", 0.5939, 0.8659, 0.5037], ["Ti", 0.4713, 0.7628, 0.6017], ["O", 0.4535, 0.4002, 0.0603], ["O", 0.0716, 0.8708, 0.4433], ["O", 0.2316, 0.9973, 0.7444], ["Mg", 0.6828, 0.7024, 0.8478], ["O", 0.436, 0.8002, 0.1321], ["O", 0.4413, 0.6285, 0.5338], ["O", 0.4493, 0.4082, 0.6159], ["Ti", 0.1273, 0.856, 0.2946], ["O", 0.5825, 0.7764, 0.9736], ["Ti", 0.8755, 0.736, 0.3156], ["O", 0.3236, 0.8292, 0.9193], ["O", 0.9475, 0.6054, 0.3852], ["Mg", 0.9759, 0.7603, 0.7381], ["O", 0.9621, 0.537, 0.9596], ["O", 0.3926, 0.3262, 0.4028], ["O", 0.4136, 0.1782, 0.866], ["Ti", 0.2403, 0.9009, 0.5997], ["Ti", 0.4162, 0.2973, 0.7425], ["Ti", 0.1157, 0.3535, 0.1604], ["Mg", 0.4099, 0.3673, 0.2278], ["O", 0.6951, 0.457, 0.2893], ["O", 0.7401, 0.7142, 0.2249], ["O", 0.3352, 0.607, 0.0992], ["Ti", 0.5672, 0.1141, 0.86], ["O", 0.481, 0.5732, 0.918], ["Ti", 0.3359, 0.4743, 0.9704], ["Ti", 0.2124, 0.7469, 0.8059], ["O", 0.3786, 0.083, 0.1151], ["O", 0.6225, 0.7336, 0.6801], ["O", 0.8216, 0.8105, 0.8228], ["O", 0.953, 0.4313, 0.5149], ["O", 0.2581, 0.2789, 0.1889], ["O", 0.5161, 0.7457, 0.3221], ["O", 0.6197, 0.223, 0.5102], ["O", 0.9286, 0.0118, 0.933], ["Ti", 0.2049, 0.117, 0.131], ["Ti", 0.3817, 0.4768, 0.4892], ["O", 0.3247, 0.2125, 0.6412], ["O", 0.7204, 0.5453, 0.9246], ["O", 0.0925, 0.8393, 0.8713], ["O", 0.8, 0.1594, 0.1406], ["Ti", 0.6228, 0.8066, 0.1326], ["O", 0.7856, 0.9345, 0.6187], ["Ti", 0.5899, 0.4992, 0.0245], ["Ti", 0.0824, 0.4822, 0.3952], ["O", 0.7253, 0.4569, 0.5963], ["O", 0.0763, 0.1607, 0.798], ["O", 0.7454, 0.9071, 0.0801], ["O", 0.0624, 0.3188, 0.3512], ["O", 0.2508, 0.7484, 0.2959], ["O", 0.604, 0.097, 0.0284], ["O", 0.581, 0.944, 0.2313], ["Ti", 0.6254, 0.5907, 0.3071], ["O", 0.5505, 0.238, 0.2489], ["O", 0.912, 0.384, 0.1362], ["Ti", 0.9762, 0.2784, 0.7448], ["O", 0.5911, 0.2602, 0.7548], ["Ti", 0.7858, 0.3136, 0.2059], ["O", 0.1772, 0.426, 0.0159], ["O", 0.0664, 0.4043, 0.769], ["O", 0.9813, 0.9638, 0.6994], ["O", 0.992, 0.7973, 0.2255], ["O", 0.9379, 0.09, 0.459], ["Ti", 0.4978, 0.8986, 0.3826], ["Ti", 0.6921, 0.3027, 0.6293], ["Ti", 0.9517, 0.2628, 0.4592], ["Ti", 0.9472, 0.9539, 0.5235], ["O", 0.1689, 0.999, 0.2347], ["Mg", 0.3472, 0.0051, 0.8834], ["O", 0.1936, 0.0425, 0.98], ["O", 0.3504, 0.7885, 0.7031], ["O", 0.8257, 0.2788, 0.3606], ["O", 0.8422, 0.2461, 0.6354], ["O", 0.5769, 0.6103, 0.1402], ["O", 0.3717, 0.8666, 0.4921], ["Ti", 0.7795, 0.0522, 0.025], ["O", 0.2207, 0.4963, 0.4816], ["Ti", 0.7333, 0.7862, 0.5667], ["O", 0.2554, 0.6116, 0.8941], ["O", 0.1385, 0.7932, 0.6472]]}, "structure_after_r2scan": {"lattice_angstrom": [[11.179, 0.012, 0.318], [0.012, 11.355, -0.038], [0.318, -0.038, 11.092]], "sites_fractional": [["O", 0.4457, 0.0636, 0.3794], ["O", 0.1319, 0.5041, 0.2408], ["O", 0.8779, 0.311, 0.8755], ["O", 0.0619, 0.6449, 0.809], ["O", 0.8554, 0.6791, 0.6199], ["O", 0.5241, 0.9707, 0.8274], ["Ti", 0.4636, 0.2119, 0.4433], ["Ti", 0.4271, 0.7241, 0.9852], ["Ti", 0.8344, 0.9607, 0.7826], ["O", 0.3484, 0.388, 0.8251], ["Ti", 0.8335, 0.5503, 0.5217], ["O", 0.7385, 0.0802, 0.8494], ["O", 0.4417, 0.5324, 0.319], ["Ti", 0.0844, 0.0119, 0.8709], ["Ti", 0.1973, 0.1436, 0.6343], ["O", 0.1916, 0.04, 0.5174], ["Ti", 0.0963, 0.5138, 0.8886], ["O", 0.8456, 0.8489, 0.4282], ["O", 0.0696, 0.2017, 0.111], ["O", 0.7162, 0.6563, 0.4451], ["Ti", 0.8409, 0.4225, 0.9866], ["Ti", 0.3816, 0.676, 0.2356], ["Ti", 0.519, 0.0993, 0.1893], ["O", 0.0812, 0.2485, 0.5839], ["O", 0.6934, 0.3766, 0.0773], ["O", 0.5911, 0.8676, 0.5062], ["Ti", 0.4687, 0.7601, 0.6011], ["O", 0.4521, 0.4033, 0.0569], ["O", 0.0777, 0.8695, 0.4561], ["O", 0.2308, 0.9976, 0.7299], ["Mg", 0.6894, 0.6906, 0.841], ["O", 0.4419, 0.8026, 0.1323], ["O", 0.4427, 0.6234, 0.5384], ["O", 0.4502, 0.3975, 0.5981], ["Ti", 0.1286, 0.8579, 0.2968], ["O", 0.5949, 0.7731, 0.9719], ["Ti", 0.8743, 0.7351, 0.3114], ["O", 0.3216, 0.8205, 0.9213], ["O", 0.9427, 0.6041, 0.3806], ["Mg", 0.9729, 0.7584, 0.7295], ["O", 0.9635, 0.5253, 0.988], ["O", 0.3652, 0.3314, 0.3996], ["O", 0.4099, 0.1639, 0.8422], ["Ti", 0.2278, 0.8935, 0.5891], ["Ti", 0.431, 0.2892, 0.7282], ["Ti", 0.1141, 0.3498, 0.1639], ["Mg", 0.4093, 0.36, 0.2269], ["O", 0.6908, 0.4615, 0.301], ["O", 0.7415, 0.7181, 0.2212], ["O", 0.3383, 0.6139, 0.0927], ["Ti", 0.5666, 0.1095, 0.8653], ["O", 0.4897, 0.5768, 0.912], ["Ti", 0.3393, 0.4756, 0.9624], ["Ti", 0.206, 0.744, 0.8111], ["O", 0.3792, 0.0897, 0.1311], ["O", 0.6166, 0.734, 0.6825], ["O", 0.8211, 0.8116, 0.8228], ["O", 0.9529, 0.4373, 0.5213], ["O", 0.2553, 0.2778, 0.1862], ["O", 0.5158, 0.7474, 0.3225], ["O", 0.6069, 0.2178, 0.5105], ["O", 0.9272, 0.0226, 0.9298], ["Ti", 0.2065, 0.1171, 0.1287], ["Ti", 0.3732, 0.4797, 0.4827], ["O", 0.3553, 0.1937, 0.6055], ["O", 0.7283, 0.5342, 0.9197], ["O", 0.095, 0.8525, 0.8739], ["O", 0.7848, 0.1586, 0.1564], ["Ti", 0.6257, 0.8092, 0.1309], ["O", 0.783, 0.9383, 0.6211], ["Ti", 0.5923, 0.4974, 0.0229], ["Ti", 0.0811, 0.4876, 0.3929], ["O", 0.7172, 0.4544, 0.5927], ["O", 0.0866, 0.165, 0.7878], ["O", 0.7453, 0.9155, 0.0756], ["O", 0.0602, 0.3252, 0.3463], ["O", 0.2494, 0.7497, 0.297], ["O", 0.6006, 0.107, 0.0327], ["O", 0.5805, 0.9476, 0.2349], ["Ti", 0.6224, 0.597, 0.311], ["O", 0.5388, 0.2413, 0.2675], ["O", 0.9036, 0.3722, 0.149], ["Ti", 0.9884, 0.2842, 0.7411], ["O", 0.599, 0.2634, 0.7537], ["Ti", 0.7725, 0.3128, 0.2233], ["O", 0.1836, 0.4236, 0.0133], ["O", 0.0779, 0.4102, 0.7657], ["O", 0.9843, 0.9609, 0.6904], ["O", 0.9986, 0.7982, 0.2258], ["O", 0.9443, 0.0939, 0.4539], ["Ti", 0.4981, 0.9031, 0.3841], ["Ti", 0.6967, 0.2989, 0.6161], ["Ti", 0.9517, 0.263, 0.4639], ["Ti", 0.9415, 0.9579, 0.5217], ["O", 0.1647, 0.9998, 0.2351], ["Mg", 0.3483, 0.9902, 0.8636], ["O", 0.2022, 0.0461, 0.9737], ["O", 0.3453, 0.7947, 0.7041], ["O", 0.8192, 0.285, 0.3803], ["O", 0.8518, 0.2507, 0.6322], ["O", 0.5795, 0.6089, 0.1412], ["O", 0.3655, 0.8581, 0.4888], ["Ti", 0.7755, 0.0623, 0.028], ["O", 0.2131, 0.5103, 0.4825], ["Ti", 0.7295, 0.7897, 0.5667], ["O", 0.2546, 0.6, 0.8794], ["O", 0.139, 0.7746, 0.6508]]}, "run_times": ["r²SCAN and HSE06 on the channel's crystal in our DFT code (8 atoms): 8 s on 16 vCPUs (Intel Xeon).", "melt and quench of the insulator on the channel with PET-MAD, 10 runs (279 atoms): 1,366 to 5,157 s each on 16 vCPUs (AMD EPYC).", "r²SCAN relaxation of the stack in our DFT code, 10 runs (375 atoms): 208 to 536 s each on 16 vCPUs (Intel Xeon).", "melt, quench and vibrations of the glass with PET-MAD, on its energy's gradient, 6 runs (107 atoms): 3,519 to 4,189 s each on 4 vCPUs (AMD EPYC).", "r²SCAN relaxation of the glass in our DFT code, 6 runs (107 atoms): 261 to 905 s each on 16 vCPUs (AMD EPYC, Intel Xeon).", "levels of the glass in our DFT code, once with HSE06 and twice with dielectric-dependent PBE0, 6 runs (107 atoms): 332 to 819 s each on 16 vCPUs (AMD EPYC, Intel Xeon)."]}